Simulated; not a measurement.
{"material": "HfO2 with Ca on 3.12% of the cation sites and compensating vacancies on 1.56% of the O sites, as a (001) film at -3% biaxial strain", "series": ["Fluorite oxides with 1 Ca on cation sites and 1 anion vacancy, in a cell of 32 formula units, as a (001) film at -3% strain: the host changes", "HfO2 with 1 X on cation sites and 1 anion vacancy, in a cell of 32 formula units, as a (001) film at -3% strain: the element X changes", "HfO2 with 1 Ca on cation sites and 1 anion vacancy, in a cell of 32 formula units, as a (001) film: the strain changes"], "method": "Plane-wave PAW DFT in our DFT code, with static nuclei, in a neutral periodic cell of 32 formula units, Hf31CaO63. Structures were searched with the learned potential PET-MAD, which also proposed the steps, and relaxed on r²SCAN+rVV10's forces at the k-point (¼, ¼, ¼). Values in r²SCAN, PBEsol and LDA are each relaxed again in that functional, on its own lattice, and HSE06's are single points on the r²SCAN+rVV10 structures. Energies, gaps and charges are taken on four k-points that include Γ, after a search for lower electronic states, which also tries spin in the main method, and in the others if the gap is narrow. A gap is between the last filled and the first empty level there, a defect's included. The smooth cutoff is centred at 570 eV, or 510 eV in HSE06. The film is a bulk cell with no surfaces, whose plane is held at this strain from the same composition's stress-free polar phase (positive is tensile). It can stretch and shear out of that plane. The polar phase's long axis is a, its polar and spacer layers alternate along b, and its polar axis is c. Space groups are those of the pure oxides. Each phase was tested for a plateau by relaxing its atoms further, towards 0.001 eV/Å, and then its cell if they moved, and any fall of over 0.5 meV per formula unit was kept. The cations are in one fixed quasi-random arrangement. Coordinations are Hoppe's effective ones, with their weighted bond lengths. PET-MAD tried each compensating vacancy or guest anion on each site in turn, separately in each stress-free phase. The search for the tetragonal phase leans against forms in which Hf and Zr lose their eighth bond, and of two searches for a sevenfold phase, one that keeps it whole is preferred to one that half collapses. Each rival phase is clamped to the same plane, in the lowest of the orientations that fit it best. The polar phase has the film's named orientation, and is listed again in its own lowest one, which is the fair match for its rivals. Lattices are in the first one's axes. The orientations that are tried follow the pure phase's shape and symmetry, so with dopants or vacancies an untried one can lie lower. The other methods keep the main one's orientations, which needn't be their lowest, as the functionals differ in how far they favour a denser one. A phase that wasn't found may last in an orientation that fits less well. Two cells' levels are lined up by the mean electrostatic potential at their O atoms. There is no vibrational, surface or interface energy.", "known_errors": ["The checks against measurements give mean differences, for r²SCAN+rVV10 unless another method is named. Our marks were set beforehand. A value's is in brackets, and changes between compositions or stresses have to be within 50% of their size, with 80% going the right way.", "The polar phase's lattice constants, against measured ones of HfO2 with Ce, Y or Zr and of ZrO2: 0.6% off on 16 values (mark 1%). This met our marks.", "The HSE06 gap, against a film of Hf0.5Zr0.5O2: 6% too high on 1 value (mark 10%). This met our marks.", "The tetragonal phase's energy over the monoclinic's at 0 K, against the heats of that change in hot HfO2 and ZrO2: 28% too high on 2 values (mark 30%); the change is 98% off. This missed our marks.", "Whether the dopants with which one lab found a high remanent polarisation (Y, La, Sr, Ba, Nd, Sm and Er) favour polar over monoclinic HfO2, at 6.25%, more than those with a low one (Al, Ga, In, Mg, Co and Ni): 42 of 42 pairs go the right way. This met our marks. The order within either group wasn't tested.", "Which way HfO2's phases move with more Y, Sr, Ba, Mg or Ce, against experiment: 5 of 6 go the right way. This met our marks. The wrong one is Mg's.", "Other dopants weren't checked, nor the effects of vacancies or strain.", "VASP's r²SCAN+rVV10 differs by 6% on 23 energies (of 36 meV per formula unit on average).", "In undoped crystals, on 33 energies (of 47 meV per formula unit on average), the differences from the RPA are 6% for r²SCAN+rVV10, 33% for r²SCAN, 13% for PBEsol, 35% for LDA and 50% for HSE06.", "A doped cell's stress-free phases are searched twice, the second time harder. So a lower form may remain.", "Another quasi-random arrangement of the dopants changed 84 energies between phases by 24% on average, and 28 meV per formula unit at most."], "doubts": ["Some of these results are doubtful; see the notes after them."], "energy_over_the_polar_phase_meV_per_formula_unit": {"monoclinic (P2₁/c)": {"r²SCAN+rVV10": -27.4, "r²SCAN": -43.6, "PBEsol": -41.5, "LDA": -29.8, "HSE06": -47.7, "methods_agree_on_the_sign": "yes"}, "antipolar orthorhombic (Pbca)": {"r²SCAN+rVV10": -93.2, "r²SCAN": -87.3, "PBEsol": -86.3, "LDA": -91.4, "HSE06": -96.8, "methods_agree_on_the_sign": "yes"}, "tetragonal (P4₂/nmc)": {"r²SCAN+rVV10": 30.2, "PBEsol": 26.5, "LDA": 16.5, "HSE06": 19.0, "methods_agree_on_the_sign": "yes among these, but there is no value in r²SCAN"}, "non-polar orthorhombic (Pbcn)": {"r²SCAN+rVV10": 21.7, "r²SCAN": -20.5, "PBEsol": 20.3, "HSE06": -49.8, "methods_agree_on_the_sign": "no among these, but there is no value in LDA"}, "best-oriented polar": {"r²SCAN+rVV10": -64.2, "r²SCAN": -62.0, "PBEsol": -60.8, "LDA": -63.8, "HSE06": -72.6, "methods_agree_on_the_sign": "yes"}}, "lowest_of_these": {"r²SCAN+rVV10": "antipolar", "r²SCAN": "antipolar", "PBEsol": "antipolar", "LDA": "antipolar", "HSE06": "antipolar"}, "changes": {"from": "HfO2 with Ca on 3.12% of the cation sites and compensating vacancies on 1.56% of the O sites, as a (001) film at 0% biaxial strain", "the monoclinic (P2₁/c) phase's energy over that of the polar phase in the film's named orientation, in meV per formula unit": {"r²SCAN+rVV10": 4.7, "r²SCAN": 2.9, "PBEsol": 5.9, "LDA": 7.5, "HSE06": 3.9, "methods_agree_on_the_sign": "yes"}, "the antipolar orthorhombic (Pbca) phase's energy over that of the polar phase in the film's named orientation, in meV per formula unit": {"r²SCAN+rVV10": -76.8, "r²SCAN": -74.1, "PBEsol": -72.7, "LDA": -76.3, "HSE06": -83.8, "methods_agree_on_the_sign": "yes"}, "the tetragonal (P4₂/nmc) phase's energy over that of the polar phase in the film's named orientation, in meV per formula unit": {"r²SCAN+rVV10": -34.3, "PBEsol": -33.9, "LDA": -39.7, "HSE06": -41.6, "methods_agree_on_the_sign": "yes among these, but there is no value in r²SCAN", "note": "The other case's record lists a doubt on this."}, "the best-oriented polar phase's energy over that of the polar phase in the film's named orientation, in meV per formula unit": {"r²SCAN+rVV10": -64.2, "r²SCAN": -62.0, "PBEsol": -60.8, "LDA": -63.8, "HSE06": -72.6, "methods_agree_on_the_sign": "yes"}, "the polar phase's gap, in eV": {"r²SCAN+rVV10": 0.02, "r²SCAN": 0.03, "PBEsol": 0.0, "LDA": -0.01, "HSE06": 0.01, "methods_agree_on_the_sign": "too close to tell"}, "the polar phase's last filled and first empty levels, in eV": {"HSE06": [0.09, 0.1]}}, "phases": {"polar orthorhombic (Pca2₁)": {"search": "PET-MAD relaxed 17 starts, of which 17 kept this phase, and r²SCAN+rVV10 refined 1.", "r²SCAN+rVV10": {"a_b_c_A": [5.078, 4.871, 5.169], "angles_deg": [89.9, 90.1, 90.0], "volume_per_cation_site_A3": 31.96, "by_element": {"Ca": {"coordination": 5.8, "bond_A": 2.261, "bader_charge_e": 1.56}, "Hf": {"coordination": 6.7, "bond_A": 2.104, "bader_charge_e": 2.72}, "O": {"coordination": 3.4, "bond_A": 2.104, "bader_charge_e": -1.36}}, "mean_anion_shifts_from_fluorite_A": {"tetragonal_along_a": 0.328, "polar_along_c": 0.296, "antipolar_along_c": 0.299}, "mean_stress_in_the_plane_GPa": -15.6, "rms_shift_from_the_pure_phase_A": 0.1}, "r²SCAN": {"a_b_c_A": [5.093, 4.883, 5.182], "angles_deg": [89.9, 90.1, 90.0]}, "PBEsol": {"a_b_c_A": [5.075, 4.87, 5.17], "angles_deg": [89.9, 90.2, 90.0]}, "LDA": {"a_b_c_A": [5.03, 4.831, 5.129], "angles_deg": [89.9, 90.2, 90.0]}, "gap_eV": {"r²SCAN+rVV10": 4.06, "r²SCAN": 4.16, "PBEsol": 3.64, "LDA": 3.58, "HSE06": 5.22}, "lowest_sites_found": [{"what": "anion vacancy", "bonded_sites": ["Ca", "Hf", "Hf"], "nearest_dopant_A": 2.0}]}, "monoclinic (P2₁/c)": {"search": "PET-MAD relaxed 20 starts, of which 20 kept this phase, and r²SCAN+rVV10 refined 3.", "r²SCAN+rVV10": {"a_b_c_A": [5.078, 4.871, 5.39], "angles_deg": [82.3, 90.0, 90.0], "volume_per_cation_site_A3": 33.03, "by_element": {"Ca": {"coordination": 5.7, "bond_A": 2.236, "bader_charge_e": 1.56}, "Hf": {"coordination": 6.5, "bond_A": 2.096, "bader_charge_e": 2.71}, "O": {"coordination": 3.4, "bond_A": 2.098, "bader_charge_e": -1.36}}, "mean_stress_in_the_plane_GPa": -14.7}, "r²SCAN": {"a_b_c_A": [5.093, 4.883, 5.419], "angles_deg": [82.2, 90.0, 90.0]}, "PBEsol": {"a_b_c_A": [5.075, 4.87, 5.403], "angles_deg": [82.0, 90.0, 90.0]}, "LDA": {"a_b_c_A": [5.03, 4.831, 5.347], "angles_deg": [82.0, 90.0, 90.0]}, "gap_eV": {"r²SCAN+rVV10": 4.22, "r²SCAN": 4.33, "PBEsol": 3.8, "LDA": 3.7, "HSE06": 5.38}, "last_filled_and_first_empty_levels'_shifts_from_the_polar_phase_eV": {"HSE06": [-0.09, 0.07]}, "lowest_sites_found": [{"what": "anion vacancy", "bonded_sites": ["Ca", "Hf", "Hf"], "nearest_dopant_A": 2.0}]}, "antipolar orthorhombic (Pbca)": {"search": "PET-MAD relaxed 17 starts, of which 17 kept this phase, and r²SCAN+rVV10 refined 1.", "r²SCAN+rVV10": {"a_b_c_A": [5.078, 4.871, 5.274], "angles_deg": [89.8, 89.9, 90.0], "volume_per_cation_site_A3": 32.61, "by_element": {"Ca": {"coordination": 6.0, "bond_A": 2.292, "bader_charge_e": 1.57}, "Hf": {"coordination": 6.7, "bond_A": 2.123, "bader_charge_e": 2.72}, "O": {"coordination": 3.4, "bond_A": 2.123, "bader_charge_e": -1.36}}, "mean_stress_in_the_plane_GPa": -4.3}, "r²SCAN": {"a_b_c_A": [5.093, 4.883, 5.285], "angles_deg": [89.8, 89.9, 90.0]}, "PBEsol": {"a_b_c_A": [5.075, 4.87, 5.273], "angles_deg": [89.8, 89.9, 90.0]}, "LDA": {"a_b_c_A": [5.03, 4.831, 5.231], "angles_deg": [89.8, 89.9, 90.0]}, "gap_eV": {"r²SCAN+rVV10": 4.3, "r²SCAN": 4.44, "PBEsol": 3.87, "LDA": 3.77, "HSE06": 5.46}, "last_filled_and_first_empty_levels'_shifts_from_the_polar_phase_eV": {"HSE06": [-0.19, 0.05]}, "lowest_sites_found": [{"what": "anion vacancy", "bonded_sites": ["Ca", "Hf", "Hf"], "nearest_dopant_A": 2.0}]}, "tetragonal (P4₂/nmc)": {"search": "PET-MAD relaxed 1 start, of which 0 kept this phase, and r²SCAN+rVV10 refined 1.", "r²SCAN+rVV10": {"a_b_c_A": [5.078, 4.871, 5.22], "angles_deg": [90.1, 90.1, 90.0], "volume_per_cation_site_A3": 32.28, "by_element": {"Ca": {"coordination": 6.6, "bond_A": 2.296, "bader_charge_e": 1.57}, "Hf": {"coordination": 6.5, "bond_A": 2.117, "bader_charge_e": 2.73}, "O": {"coordination": 3.3, "bond_A": 2.12, "bader_charge_e": -1.37}}, "mean_stress_in_the_plane_GPa": -10.1, "rms_shift_from_the_pure_phase_A": 0.13, "share_of_Hf_and_Zr_with_eight_bonds_of_those_that_vacancies_allow": 1.0}, "PBEsol": {"a_b_c_A": [5.075, 4.87, 5.212]}, "LDA": {"a_b_c_A": [5.03, 4.831, 5.145], "angles_deg": [90.1, 90.0, 90.0]}, "gap_eV": {"r²SCAN+rVV10": 4.52, "PBEsol": 4.04, "LDA": 3.99, "HSE06": 5.69}, "last_filled_and_first_empty_levels'_shifts_from_the_polar_phase_eV": {"HSE06": [0.0, 0.47]}, "lowest_sites_found": [{"what": "anion vacancy", "bonded_sites": ["Ca", "Hf", "Hf", "Hf"], "nearest_dopant_A": 2.0}]}, "non-polar orthorhombic (Pbcn)": {"search": "PET-MAD relaxed 17 starts, of which 17 kept this phase, and r²SCAN+rVV10 refined 1.", "r²SCAN+rVV10": {"a_b_c_A": [5.078, 4.871, 5.777], "volume_per_cation_site_A3": 35.72, "by_element": {"Ca": {"coordination": 5.0, "bond_A": 2.25, "bader_charge_e": 1.58}, "Hf": {"coordination": 5.7, "bond_A": 2.064, "bader_charge_e": 2.72}, "O": {"coordination": 2.9, "bond_A": 2.067, "bader_charge_e": -1.37}}, "mean_stress_in_the_plane_GPa": -6.6}, "r²SCAN": {"a_b_c_A": [5.093, 4.883, 5.807]}, "PBEsol": {"a_b_c_A": [5.075, 4.87, 5.784]}, "gap_eV": {"r²SCAN+rVV10": 4.05, "r²SCAN": 4.13, "PBEsol": 3.73, "HSE06": 5.19}, "last_filled_and_first_empty_levels'_shifts_from_the_polar_phase_eV": {"HSE06": [-0.31, -0.34]}, "lowest_sites_found": [{"what": "anion vacancy", "bonded_sites": ["Ca", "Hf", "Hf"], "nearest_dopant_A": 2.0}]}, "best-oriented polar": {"search": "PET-MAD relaxed 18 starts, of which 18 kept this phase, and r²SCAN+rVV10 refined 1.", "r²SCAN+rVV10": {"a_b_c_A": [5.078, 4.871, 5.294], "angles_deg": [89.9, 90.1, 90.0], "volume_per_cation_site_A3": 32.74, "by_element": {"Ca": {"coordination": 5.9, "bond_A": 2.284, "bader_charge_e": 1.57}, "Hf": {"coordination": 6.7, "bond_A": 2.119, "bader_charge_e": 2.72}, "O": {"coordination": 3.4, "bond_A": 2.12, "bader_charge_e": -1.36}}, "mean_stress_in_the_plane_GPa": -5.4}, "r²SCAN": {"a_b_c_A": [5.093, 4.883, 5.309], "angles_deg": [89.9, 90.1, 90.0]}, "PBEsol": {"a_b_c_A": [5.075, 4.87, 5.292], "angles_deg": [89.9, 90.1, 90.0]}, "LDA": {"a_b_c_A": [5.03, 4.831, 5.247], "angles_deg": [89.9, 90.1, 90.0]}, "gap_eV": {"r²SCAN+rVV10": 4.07, "r²SCAN": 4.17, "PBEsol": 3.66, "LDA": 3.59, "HSE06": 5.23}, "last_filled_and_first_empty_levels'_shifts_from_the_polar_phase_eV": {"HSE06": [-0.1, -0.09]}}}, "r²SCAN+rVV10_structure_of_the_polar_phase": {"cell_A": [[10.156, 0.0, 0.0], [0.0, 9.741, 0.0], [-0.025, 0.019, 10.338]], "fractional_positions": {"Ca": "0.0101 0.0022 0.0070", "Hf": "0.0192 0.0112 0.4964; 0.9852 0.2397 0.2472; 0.9847 0.2389 0.7489; 0.0162 0.5152 0.0015; 0.0189 0.5075 0.4973; 0.9835 0.7402 0.2546; 0.9899 0.7343 0.7333; 0.2332 0.0132 0.2509; 0.2307 0.0113 0.7509; 0.2630 0.2369 0.9985; 0.2682 0.2395 0.4996; 0.2333 0.5114 0.2487; 0.2341 0.5079 0.7516; 0.2680 0.7433 0.9980; 0.2705 0.7419 0.4999; 0.5196 0.0126 0.9990; 0.5189 0.0121 0.4996; 0.4824 0.2402 0.2492; 0.4831 0.2385 0.7492; 0.5114 0.5059 0.0013; 0.5180 0.5100 0.5020; 0.4807 0.7417 0.2516; 0.4834 0.7411 0.7499; 0.7355 0.0151 0.2471; 0.7367 0.0131 0.7469; 0.7702 0.2404 0.9984; 0.7691 0.2403 0.4991; 0.7329 0.5075 0.2533; 0.7348 0.5096 0.7556; 0.7493 0.7362 0.0114; 0.7654 0.7410 0.5022", "O": "0.1319 0.1517 0.1279; 0.1229 0.1523 0.3752; 0.1293 0.1487 0.6219; 0.1274 0.1583 0.8686; 0.0631 0.4188 0.1824; 0.1881 0.4141 0.4321; 0.0654 0.4148 0.6816; 0.1872 0.4189 0.9391; 0.1271 0.6573 0.1232; 0.1229 0.6495 0.3747; 0.1332 0.6466 0.6209; 0.1155 0.6498 0.8714; 0.0640 0.9169 0.2130; 0.1925 0.9183 0.4420; 0.0616 0.9147 0.6831; 0.1817 0.9029 0.9204; 0.3817 0.1015 0.1223; 0.3731 0.1022 0.3746; 0.3807 0.1014 0.6242; 0.3726 0.0980 0.8744; 0.3141 0.3375 0.1852; 0.4387 0.3363 0.4357; 0.3151 0.3369 0.6833; 0.4352 0.3347 0.9316; 0.3783 0.6021 0.1259; 0.3717 0.6015 0.3753; 0.3812 0.6012 0.6259; 0.3682 0.6035 0.8753; 0.3156 0.8401 0.1806; 0.4389 0.8380 0.4318; 0.3154 0.8367 0.6829; 0.4424 0.8367 0.9352; 0.6285 0.1514 0.1231; 0.6228 0.1496 0.3728; 0.6301 0.1508 0.6232; 0.6211 0.1486 0.8742; 0.5632 0.4133 0.1846; 0.6869 0.4143 0.4345; 0.5665 0.4151 0.6884; 0.6879 0.4192 0.9378; 0.6243 0.6453 0.1304; 0.6201 0.6503 0.3775; 0.6323 0.6481 0.6291; 0.6150 0.6465 0.8785; 0.5712 0.9094 0.1780; 0.6888 0.9144 0.4313; 0.5665 0.9137 0.6823; 0.7034 0.9154 0.9327; 0.8736 0.1118 0.1289; 0.8730 0.1014 0.3740; 0.8807 0.1019 0.6213; 0.8681 0.1102 0.8684; 0.8164 0.3425 0.1807; 0.9366 0.3372 0.4304; 0.8140 0.3394 0.6802; 0.9312 0.3516 0.9226; 0.8752 0.6041 0.1254; 0.8697 0.6028 0.3762; 0.8808 0.5980 0.6249; 0.8724 0.6414 0.8807; 0.8241 0.8456 0.1689; 0.9381 0.8323 0.4416; 0.8174 0.8370 0.6864"}}, "notes_on_the_results": {"doubts": ["In r²SCAN, the tetragonal phase relaxed to a structure nearer to the polar phase. It ended 0.09 Å rms from the pure polar phase, with 0 atoms over 0.7 Å from its sites, and 5% of the way to the antipolar phase.", "In LDA, the Pbcn phase relaxed to a structure nearer to the polar phase. It ended 0.10 Å rms from the pure polar phase, with 0 atoms over 0.7 Å from its sites, and 7% of the way to the antipolar phase."]}, "run_times": ["one phase's search with PET-MAD, and its r²SCAN+rVV10 relaxations in our DFT code, 10 runs (95 atoms): 480 to 2,834 s each on 4 vCPUs (AMD EPYC).", "tighter r²SCAN+rVV10 relaxations of the phases in our DFT code, 7 runs (95 atoms): 70 to 130 s each on 8 vCPUs (Intel Xeon).", "one phase's r²SCAN+rVV10 relaxations in our DFT code as a clamped film, with starts and steps from PET-MAD, 6 runs (95 atoms): 134 to 428 s each on 4 vCPUs (AMD EPYC).", "r²SCAN+rVV10 single points in our DFT code, with a search for lower electronic states and Bader charges (95 atoms): 786 s on 16 vCPUs (AMD EPYC).", "the phases, bands and saddle relaxed again in r²SCAN, in our DFT code, with steps from PET-MAD (95 atoms): 2,485 s on 8 vCPUs (Intel Xeon).", "tighter r²SCAN relaxations of the phases in our DFT code (95 atoms): 1,073 s on 8 vCPUs (Intel Xeon).", "r²SCAN single points in our DFT code, with a search for lower electronic states (95 atoms): 1,901 s on 8 vCPUs (Intel Xeon).", "the phases, bands and saddle relaxed again in PBEsol, in our DFT code, with steps from PET-MAD (95 atoms): 3,092 s on 8 vCPUs (Intel Xeon).", "tighter PBEsol relaxations of the phases in our DFT code (95 atoms): 510 s on 8 vCPUs (Intel Xeon).", "PBEsol single points in our DFT code, with a search for lower electronic states (95 atoms): 211 s on 8 vCPUs (AMD EPYC).", "the phases, bands and saddle relaxed again in LDA, in our DFT code, with steps from PET-MAD (95 atoms): 2,443 s on 8 vCPUs (AMD EPYC).", "tighter LDA relaxations of the phases in our DFT code (95 atoms): 332 s on 8 vCPUs (Intel Xeon).", "LDA single points in our DFT code, with a search for lower electronic states (95 atoms): 176 s on 8 vCPUs (AMD EPYC).", "HSE06 single points in our DFT code, with a search for lower electronic states (95 atoms): 3,479 s on 16 vCPUs (AMD EPYC)."]}